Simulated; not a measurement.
{"material": "4 layers of WS₂, stacked as AbA BcB AbA BcB, with added electrons or holes", "series": ["4 layers of WS₂, stacked as AbA BcB AbA BcB: the density of added electrons changes"], "method": "Plane-wave PAW DFT in VASP, for free-standing layers, in r²SCAN+rVV10, rev-vdW-DF2, rev-vdW-DF2 with spin–orbit coupling and LDA at 380 eV and 27×27 k-points. Each method's structures were relaxed with no field or carriers, and their atoms are held, so only the electrons respond. Electrons are added, or for a negative density taken away, with Fermi–Dirac fillings at 300 K and a truncated Coulomb interaction. So their field is the same on both sides, as between two distant, equal gates. A point is null where that field would pull the electrons out into the vacuum. Energies are the electrons' free energies. There is no magnetism, and spin–orbit coupling only where it's named, though it can decide which valleys the carriers fill. VASP's BRMIX warning comes at the first mixing, since the runs start from neutral atoms. With added electrons, the band edge is also sought between the k-points, every 0.02 Å⁻¹ along the lines of symmetry. Each layer's type of structure is assumed, and it may never have been made in that form. The FFT grids are set by hand, so that compared runs share them, and VASP warns wherever one is under its accurate size.", "definitions": "A stacking's letters are its planes' sites from the bottom, with capitals for the anions and a space between layers. The potential's step is the electrostatic potential in the vacuum above less that below, and so is positive where the dipole points up. With carriers, each side's sloping potential is carried on to the plane midway between the outermost atoms. Each list runs over the stated points.", "known_errors": ["Against measurements, r²SCAN+rVV10's mean absolute error, as a share of their mean, is 38% for the steps of MoS₂'s and WSe₂'s bilayers with up to 5×10¹² carriers/cm² (Deb et al., arXiv:2206.12215; 9 values, mostly too high; 82% in changes between like cases, with 8 of 13 the right way; mark missed). The marks are our own, and were set beforehand. In rev-vdW-DF2 with spin–orbit coupling the error is 52%, with 13 of those changes the right way. Those devices had one gate, where this calculation has two, and their authors warn that the probe underestimates the step under a gate.", "With the atoms held, the lattice's own response is missing."], "added_electrons_1e13_per_cm2": [-3, -1, -0.3, 0, 0.3, 1, 3], "stack": {"potential's_step_mV": {"r²SCAN+rVV10": [-46.4, -56.8, -55.4, -53.1, -48.6, -32.8, -17.0], "rev-vdW-DF2": [-56.7, -65.7, -63.4, -60.9, -61.2, -56.0, -31.3], "rev-vdW-DF2 with spin–orbit coupling": [-55.3, -65.1, -63.0, -60.5, -61.1, -55.2, -28.7], "LDA": [-82.8, -87.0, -83.3, -80.5, -80.9, -77.0, -53.0]}, "carriers'_share_on_each_layer_from_the_bottom": {"r²SCAN+rVV10": [[0.17, 0.34, 0.3, 0.19], [0.12, 0.4, 0.35, 0.13], [0.11, 0.42, 0.36, 0.11], null, [0.23, 0.24, 0.39, 0.13], [0.28, 0.21, 0.33, 0.18], [0.34, 0.15, 0.22, 0.28]], "rev-vdW-DF2": [[0.16, 0.35, 0.31, 0.18], [0.12, 0.41, 0.35, 0.12], [0.11, 0.43, 0.36, 0.1], null, [0.18, 0.29, 0.4, 0.14], [0.2, 0.27, 0.37, 0.16], [0.26, 0.23, 0.3, 0.2]], "rev-vdW-DF2 with spin–orbit coupling": [[0.16, 0.35, 0.31, 0.18], [0.12, 0.41, 0.35, 0.12], [0.11, 0.43, 0.36, 0.1], null, [0.18, 0.28, 0.4, 0.14], [0.21, 0.26, 0.37, 0.16], [0.27, 0.22, 0.3, 0.21]], "LDA": [[0.15, 0.37, 0.33, 0.16], [0.12, 0.41, 0.35, 0.11], [0.11, 0.43, 0.36, 0.1], null, [0.18, 0.28, 0.4, 0.14], [0.2, 0.27, 0.38, 0.15], [0.25, 0.24, 0.33, 0.18]]}, "Fermi_level_over_the_carriers'_band_edge_meV": {"r²SCAN+rVV10": [-96.0, -25.0, 19.0, null, -73.0, -38.0, 15.0], "rev-vdW-DF2": [-93.0, -23.0, 20.0, null, -68.0, -35.0, 0.0], "rev-vdW-DF2 with spin–orbit coupling": [-93.0, -24.0, 20.0, null, -46.0, -9.0, 33.0], "LDA": [-105.0, -27.0, 17.0, null, -65.0, -32.0, 3.0]}}, "r²SCAN+rVV10_structure_of_the_stack": {"cell_A": [[2.7482, -1.5867, 0.0], [2.7482, 1.5867, 0.0], [0.0, 0.0, 37.0]], "fractional_positions": {"S": "0.0000 0.0000 0.2041; 0.0000 0.0000 0.2886; 0.3333 0.3333 0.3732; 0.3333 0.3333 0.4578; 0.0000 0.0000 0.5422; 0.0000 0.0000 0.6268; 0.3333 0.3333 0.7114; 0.3333 0.3333 0.7960", "W": "0.3333 0.3333 0.2463; 0.6667 0.6667 0.4155; 0.3333 0.3333 0.5845; 0.6667 0.6667 0.7537"}}, "run_times": ["r²SCAN+rVV10 relaxation in VASP, 2 runs (3 atoms): 62 to 94 s each on 8 vCPUs (AMD EPYC).", "r²SCAN+rVV10 relaxation in VASP (12 atoms): 553 s on 16 vCPUs (AMD EPYC).", "r²SCAN+rVV10 single point with carriers in VASP, 4 runs (12 atoms): 302 to 524 s each on 32 vCPUs (AMD EPYC, Intel Xeon).", "r²SCAN+rVV10 single point and bands with carriers in VASP, 3 runs (12 atoms): 526 to 789 s each on 32 vCPUs (AMD EPYC, Intel Xeon).", "rev-vdW-DF2 relaxation in VASP, 2 runs (3 to 12 atoms): 80 to 183 s each on 8 vCPUs (AMD EPYC).", "rev-vdW-DF2 single point with carriers in VASP, 4 runs (12 atoms): 147 to 385 s each on 32 vCPUs (AMD EPYC, Intel Xeon).", "rev-vdW-DF2 single point and bands with carriers in VASP, 3 runs (12 atoms): 223 to 385 s each on 32 vCPUs (AMD EPYC, Intel Xeon).", "rev-vdW-DF2 single point with carriers and spin–orbit coupling in VASP, 4 runs (12 atoms): 2,352 to 5,249 s each on 32 vCPUs (AMD EPYC).", "rev-vdW-DF2 single point and bands with carriers and spin–orbit coupling in VASP, 3 runs (12 atoms): 1,590 to 2,966 s each on 32 vCPUs (AMD EPYC, Intel Xeon).", "LDA relaxation in VASP, 2 runs (3 to 12 atoms): 35 to 279 s each on 8 vCPUs (AMD EPYC).", "LDA single point with carriers in VASP, 4 runs (12 atoms): 113 to 178 s each on 32 vCPUs (AMD EPYC, Intel Xeon).", "LDA single point and bands with carriers in VASP, 3 runs (12 atoms): 242 to 353 s each on 32 vCPUs (AMD EPYC, Intel Xeon)."]}